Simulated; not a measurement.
{"formula": "BaMnO3", "space_group": "P6_3/mmc", "property": "the optical frequencies, with the atoms that move in each", "method": {"name": "lattice dynamics at Γ, starting from the crystal as relaxed in AM05", "program": "VASP 6.6.1", "run_in": "AM05", "as_run": ["VASP calculated the vibrations at Γ from displacements in AM05, for the relaxed crystal, in its magnetic order and averaged over that order's domains."], "in_general": "The harmonic frequencies at the zone centre of the primitive cell are calculated in the ground state's own method and magnetic order, for a metal or an insulator. They leave out the longitudinal shift, anharmonicity and the rest of the zone, so they can't show that a crystal is stable. Against 15 or more crystals' measurements, r²SCAN's and HSE06's highest frequency was typically 2 or 3% off, more if soft. Our DFT code gives the force constants, or VASP the forces on displaced atoms, from which our own scripts take them. The scripts impose the crystal's symmetry and the acoustic sum rule, and find the modes."}, "notes": ["VASP calculated the vibrations at Γ from displacements in AM05, for the relaxed crystal, in its magnetic order and averaged over that order's domains."], "structure": {"cell": {"a": 5.671, "c": 4.746}, "sites": [["Ba", "2c", "1/3", "2/3", 0.25], ["Mn", "2a", 0, 0, 0], ["O", "6h", 0.8505, 0.701, 0.25]], "relaxed_in": "AM05", "starting_structure": "a calculated one from the Materials Project"}, "values": {"lowest_optical_vibration_at_Γ_in_cm⁻¹": 21, "highest_vibration_at_Γ_without_the_longitudinal_shift_in_cm⁻¹": 663}, "notes_on_the_results": {"notes": ["Optical vibrations at Γ in cm⁻¹, each with the element that has the largest share of its kinetic energy: 21 (43% Ba), 68 (100% Ba), 109 (×2, 100% Ba), 126 (×2, 43% Ba), 130 (100% O), 242 (×2, 97% Mn), 248 (100% O), 308 (75% Mn), 329 (×2, 100% O), 376 (×2, 90% O), 377 (52% O), 395 (×2, 97% O), 414 (×2, 100% O), 526 (×2, 100% O), 543 (100% O), 601 (×2, 60% O), 632 (75% O), 663 (100% O). In a polar crystal these are the transverse frequencies.", "Each element's frequency in cm⁻¹, if one of its atoms moved in every primitive cell, all in step, with the other atoms held, as a root mean square over sites and directions: Ba 85, Mn 338 and O 430. The root mean square of all the frequencies at Γ, with the three acoustic ones as zero, is 368 cm⁻¹."]}, "run_times": {"this_calculation": ["VASP, AM05 forces in one displaced cell for Γ phonons, 18 runs (20 atoms, 72 k-points, spin-polarised): 4.4 to 11 min each on 16 vCPUs, summing to 2.0 h."]}}